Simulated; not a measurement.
{"material": "amorphous SiO₂/largely crystalline HfO₂ with an oxide layer of 75% Ta and 25% Be", "family": "dipole layers between amorphous silica and largely crystalline hafnia", "design": {"dopant": "Ta", "codopant": "Be", "share": 25}, "added_cations_1e14_per_cm2": {"Be": 1.81, "Ta": 5.44}, "method": "Learned potentials made this structure. NEP89 quenched the two films, and PET-MAD relaxed them, and then, with every mass set to 25 u, melted the middle of the stack at 5000 K, held it at 3200 K for 4.5 ps, cooled it to 1400 K in 9 ps and then to 100 K, and relaxed it. r²SCAN at 500 eV (PAW, Γ point, dipole correction) then relaxed it for up to 12 steps, towards 0.12 eV/Å. Atoms tagged 0 stayed where the potentials put them, and those tagged 2 moved as one body. The undoped stacks' and crystalline oxides' values were calculated beforehand in the DFT code, with the same PAW files. A threshold shift is the vacuum step of a blank, which is the same stack with a layer of HfO₂, less this stack's.", "check_against_measurements": "This method missed its check: for six elements, differences between mean shifts were 0.32 V off, where 0.25 was allowed and predicting no change gives 0.44. That supports a large change's direction, and not its size. The other quantities are unchecked. No measured shift was compared for Be.", "limits": "There is no silicon channel, gate metal or fixed charge, and the layer was put at the interface by hand. The potentials have no explicit long-range electrostatics. PET-MAD's energies favour large dipoles more than r²SCAN's do, so it probably exaggerates differences between layers. The slab's free faces can set its gap. The melt's height is fixed by an assumed volume for each oxide, which the added thickness mostly repeats.", "note": "This is one small glass. Its step scatters from glass to glass by 0.6 to 1.2 V, depending on the layer, so only the mean of many is a prediction. A state's shares are as the DFT code divides it among the atoms, and another division would give other shares.", "zero_of_the_shifts": "The blank only adds HfO₂ to HfO₂, which should shift nothing, yet its vacuum step lies 0.26 ± 0.05 V from that of the stack with no layer, for an unknown cause. So the zero of these shifts is unsure by about that much, and those from the blank were mostly more negative than the measured ones. This layer's mean shift is negative from the blank and positive from the stack with no layer, so the calculation doesn't show which way it moves a threshold.", "threshold_shift_of_all_cells_V": {"mean": -0.051, "standard_error": 0.069, "cells": 128, "mean_from_the_stack_with_no_layer": 0.214}, "r2SCAN": {"vacuum_step_hafnia_less_silica_eV": -1.744, "slab_gap_eV": 3.963, "highest_filled_state_shares": {"Si": 0.01, "O": 0.96, "Hf": 0.02, "Ta": 0.01, "Be": 0.0}, "lowest_empty_state_shares": {"Si": 0.01, "O": 0.34, "Hf": 0.1, "Ta": 0.55, "Be": 0.0}, "threshold_shift_V": 0.503, "largest_force_left_eV_per_angstrom": 0.07, "dopants": {"Be": {"effective_coordination_number": 2.93, "oxygen_bond_angstrom": 1.529, "share_of_its_oxygens_on_Si": 0.2, "share_of_its_oxygens_on_Hf": 0.4}, "Ta": {"effective_coordination_number": 4.86, "oxygen_bond_angstrom": 1.926, "share_of_its_oxygens_on_Si": 0.36, "share_of_its_oxygens_on_Hf": 0.5}}, "Si_O_Si_bridges": 42, "oxygens_on_one_Si": 12, "O_O_bonds": 0}, "structure_from_the_learned_potentials": {"cell_angstrom": [10.5, 10.5, 29.0], "elements": "Si Si O O O O Si Si O Si Si Si O O Si O O O O O Si Si Si O Si Si O O Si Si O Si O O O O O Si Si O O O O O O O O O O O Si O Si O O O Si O O O Si O O O O O O O O Si Si O O O O O Hf Hf Hf O O O Hf O O O O O Hf O Hf O Hf O O O O Hf O O Hf O Hf Hf Hf O O Hf Hf O Hf O O O O O Hf O O O O O Hf Hf Hf O Hf O Hf O O O O O O Hf O O O O O Hf O Hf O O O O Ta Ta Ta Ta O Ta Ta O O O O O O O Be O O O O Be O", "tags": "1110111010001000001010101001111100010000111001100100101001011110011001011121111112121222212121211222122211121122221211122121211222111122222211211111111111111111111111111", "positions_angstrom": [[0.176, 0.118, 10.894], [8.174, 0.988, 9.174], [2.107, 5.775, 9.565], [2.651, 1.291, 7.208], [2.802, 10.434, 13.64], [7.064, 9.207, 12.843], [3.273, 9.066, 12.885], [8.625, 1.405, 6.098], [8.877, 7.403, 12.168], [2.862, 2.906, 7.138], [1.826, 6.92, 8.491], [10.411, 3.842, 6.049], [2.586, 5.014, 13.806], [6.499, 3.457, 7.372], [7.624, 4.631, 7.416], [4.256, 3.054, 6.217], [7.015, 5.874, 6.592], [8.949, 10.359, 5.676], [4.695, 8.673, 13.623], [7.37, 8.236, 5.55], [6.01, 9.579, 14.051], [3.783, 0.12, 7.245], [2.521, 4.262, 9.951], [3.461, 9.398, 6.214], [7.387, 7.919, 11.864], [7.291, 8.768, 8.756], [8.755, 1.414, 7.742], [9.709, 3.949, 15.723], [10.086, 2.065, 13.348], [7.787, 3.909, 10.252], [5.465, 0.629, 14.067], [3.57, 4.135, 12.921], [2.096, 7.242, 5.345], [6.136, 8.044, 7.866], [7.091, 1.838, 5.612], [3.456, 4.259, 11.286], [9.135, 4.276, 6.961], [0.604, 6.722, 5.832], [6.324, 7.329, 6.403], [3.176, 3.6, 8.597], [10.418, 1.114, 12.109], [0.231, 9.118, 11.496], [7.629, 2.331, 9.888], [7.843, 4.937, 8.979], [9.776, 2.42, 5.467], [7.344, 8.163, 10.25], [1.718, 8.327, 9.31], [1.421, 3.504, 6.632], [3.222, 7.095, 7.668], [6.556, 4.314, 11.202], [3.409, 7.758, 6.19], [8.639, 8.682, 7.797], [6.413, 5.169, 12.571], [4.869, 7.239, 5.681], [3.442, 9.272, 11.252], [10.0, 7.893, 5.567], [8.78, 8.806, 6.149], [1.594, 0.294, 10.114], [7.026, 10.352, 9.004], [9.158, 4.121, 11.05], [0.16, 4.252, 11.571], [3.402, 2.555, 13.346], [1.119, 3.587, 10.431], [5.224, 0.85, 7.021], [3.758, 9.966, 8.706], [0.31, 3.473, 12.98], [5.081, 4.634, 13.35], [0.204, 5.249, 5.212], [0.657, 6.54, 7.45], [2.659, 9.573, 9.854], [5.748, 2.313, 6.5], [9.406, 0.29, 9.937], [6.322, 6.742, 12.209], [9.379, 9.275, 16.338], [7.988, 2.413, 23.783], [7.34, 2.429, 16.183], [7.47, 5.894, 17.976], [4.894, 4.28, 19.676], [5.176, 7.501, 19.514], [1.385, 9.158, 16.264], [2.362, 1.096, 16.282], [2.738, 5.918, 23.776], [10.272, 7.7, 19.694], [10.43, 2.416, 23.726], [0.84, 4.329, 17.927], [7.99, 5.912, 23.778], [2.732, 9.417, 23.78], [10.384, 7.668, 21.769], [9.135, 7.665, 23.355], [0.909, 5.896, 15.773], [6.548, 9.413, 22.255], [1.161, 2.623, 20.078], [9.136, 0.662, 23.358], [3.708, 6.026, 19.902], [7.661, 4.159, 21.966], [5.359, 5.994, 17.98], [9.014, 9.272, 19.112], [3.882, 0.664, 23.356], [5.134, 0.663, 21.771], [7.663, 0.66, 21.97], [2.42, 2.306, 18.591], [5.134, 7.662, 21.769], [3.882, 7.666, 23.353], [3.884, 4.165, 23.357], [10.069, 0.474, 19.62], [6.812, 9.408, 15.539], [3.899, 2.444, 19.957], [1.298, 5.918, 22.25], [4.93, 4.523, 16.497], [3.508, 0.443, 18.608], [6.548, 5.912, 22.254], [7.662, 7.664, 21.968], [5.134, 4.163, 21.773], [10.385, 0.664, 21.77], [0.899, 9.419, 20.18], [10.431, 5.917, 23.723], [2.428, 6.002, 18.318], [3.525, 8.116, 18.258], [6.473, 2.316, 20.116], [2.412, 7.668, 21.961], [2.413, 0.667, 21.964], [5.792, 9.377, 20.147], [6.547, 2.41, 22.256], [7.615, 2.346, 18.221], [1.296, 9.417, 22.25], [6.523, 0.434, 18.106], [5.201, 0.767, 19.714], [10.426, 9.417, 23.725], [1.299, 2.416, 22.252], [2.737, 2.417, 23.781], [3.366, 4.106, 18.183], [10.304, 7.795, 14.313], [9.143, 2.303, 19.71], [6.395, 5.87, 20.118], [5.173, 9.413, 23.723], [9.135, 4.161, 23.353], [5.179, 2.413, 23.729], [5.181, 5.917, 23.729], [7.983, 9.413, 23.788], [2.413, 4.166, 21.966], [0.934, 0.814, 18.206], [10.08, 4.243, 19.598], [10.385, 4.162, 21.767], [0.216, 0.406, 16.334], [5.887, 3.54, 18.076], [6.855, 5.051, 16.081], [8.97, 0.81, 17.555], [1.048, 5.889, 20.071], [7.634, 9.574, 17.268], [3.01, 9.692, 17.215], [10.448, 7.562, 16.172], [0.264, 7.55, 12.513], [0.846, 7.367, 17.986], [8.064, 3.675, 15.015], [3.77, 1.282, 14.701], [8.525, 2.367, 13.658], [4.388, 2.75, 15.794], [2.134, 7.913, 13.018], [0.541, 5.808, 11.844], [0.146, 1.376, 14.691], [7.634, 4.897, 13.574], [8.524, 4.16, 18.196], [0.268, 4.661, 16.505], [8.929, 6.729, 16.783], [6.878, 8.035, 18.086], [3.313, 5.805, 16.323], [9.007, 6.137, 19.521], [2.343, 5.628, 15.132], [4.284, 9.924, 16.028]]}, "structure_after_r2SCAN": {"cell_angstrom": [10.5, 10.5, 29.0], "elements": "Si Si O O O O Si Si O Si Si Si O O Si O O O O O Si Si Si O Si Si O O Si Si O Si O O O O O Si Si O O O O O O O O O O O Si O Si O O O Si O O O Si O O O O O O O O Si Si O O O O O Hf Hf Hf O O O Hf O O O O O Hf O Hf O Hf O O O O Hf O O Hf O Hf Hf Hf O O Hf Hf O Hf O O O O O Hf O O O O O Hf Hf Hf O Hf O Hf O O O O O O Hf O O O O O Hf O Hf O O O O Ta Ta Ta Ta O Ta Ta O O O O O O O Be O O O O Be O", "tags": "1110111010001000001010101001111100010000111001100100101001011110011001011121111112121222212121211222122211121122221211122121211222111122222211211111111111111111111111111", "positions_angstrom": [[0.171, 0.037, 10.833], [8.184, 0.967, 9.161], [2.095, 5.768, 9.564], [2.651, 1.291, 7.208], [2.753, 10.294, 13.568], [7.043, 9.077, 12.788], [3.233, 8.926, 12.821], [8.625, 1.405, 6.098], [8.84, 7.239, 12.055], [2.862, 2.906, 7.138], [1.826, 6.92, 8.491], [10.411, 3.842, 6.049], [2.564, 4.817, 13.722], [6.499, 3.457, 7.372], [7.624, 4.631, 7.416], [4.256, 3.054, 6.217], [7.015, 5.874, 6.592], [8.949, 10.359, 5.676], [4.65, 8.514, 13.552], [7.37, 8.236, 5.55], [5.962, 9.415, 13.971], [3.783, 0.12, 7.245], [2.505, 4.251, 9.93], [3.461, 9.398, 6.214], [7.359, 7.8, 11.804], [7.291, 8.768, 8.756], [8.755, 1.414, 7.742], [9.649, 3.757, 15.555], [10.022, 1.965, 13.26], [7.775, 3.875, 10.22], [5.435, 0.469, 13.99], [3.582, 3.985, 12.845], [2.096, 7.242, 5.345], [6.136, 8.044, 7.866], [7.091, 1.838, 5.612], [3.475, 4.203, 11.232], [9.135, 4.276, 6.961], [0.604, 6.722, 5.832], [6.324, 7.329, 6.403], [3.176, 3.6, 8.597], [10.405, 1.017, 12.047], [0.186, 9.03, 11.415], [7.633, 2.299, 9.872], [7.843, 4.937, 8.979], [9.776, 2.42, 5.467], [7.322, 8.122, 10.22], [1.697, 8.327, 9.283], [1.421, 3.504, 6.632], [3.222, 7.095, 7.668], [6.51, 4.236, 11.143], [3.409, 7.758, 6.19], [8.639, 8.682, 7.797], [6.387, 5.08, 12.514], [4.869, 7.239, 5.681], [3.446, 9.166, 11.208], [10.0, 7.893, 5.567], [8.78, 8.806, 6.149], [1.611, 0.255, 10.121], [7.026, 10.352, 9.004], [9.142, 4.072, 11.022], [0.143, 4.164, 11.534], [3.442, 2.395, 13.218], [1.117, 3.537, 10.388], [5.224, 0.85, 7.021], [3.758, 9.966, 8.706], [0.279, 3.362, 12.929], [5.078, 4.508, 13.327], [0.204, 5.249, 5.212], [0.657, 6.54, 7.45], [2.666, 9.54, 9.833], [5.748, 2.313, 6.5], [9.422, 0.23, 9.866], [6.267, 6.646, 12.145], [9.304, 9.079, 16.227], [7.905, 2.195, 23.592], [7.288, 2.24, 16.03], [7.378, 5.649, 17.834], [4.81, 4.07, 19.5], [5.101, 7.306, 19.318], [1.304, 8.972, 16.086], [2.301, 0.944, 16.166], [2.655, 5.699, 23.586], [10.171, 7.483, 19.518], [10.347, 2.198, 23.535], [0.8, 4.117, 17.726], [7.907, 5.693, 23.587], [2.648, 9.198, 23.589], [10.301, 7.45, 21.578], [9.052, 7.446, 23.164], [0.814, 5.716, 15.583], [6.465, 9.194, 22.064], [1.103, 2.407, 19.87], [9.052, 0.444, 23.167], [3.647, 5.816, 19.721], [7.578, 3.941, 21.775], [5.275, 5.898, 17.744], [8.922, 9.068, 18.974], [3.799, 0.446, 23.165], [5.051, 0.445, 21.58], [7.58, 0.442, 21.779], [2.364, 2.105, 18.366], [5.052, 7.444, 21.578], [3.799, 7.447, 23.162], [3.801, 3.947, 23.166], [9.997, 0.271, 19.45], [6.736, 9.198, 15.444], [3.835, 2.244, 19.734], [1.215, 5.699, 22.059], [4.845, 4.419, 16.31], [3.416, 0.226, 18.479], [6.465, 5.693, 22.064], [7.579, 7.446, 21.777], [5.051, 3.945, 21.582], [10.302, 0.446, 21.579], [0.815, 9.198, 19.995], [10.348, 5.698, 23.532], [2.362, 5.811, 18.158], [3.428, 7.93, 18.121], [6.384, 2.108, 19.921], [2.329, 7.45, 21.77], [2.33, 0.449, 21.773], [5.734, 9.169, 19.966], [6.464, 2.192, 22.065], [7.552, 2.172, 18.058], [1.212, 9.199, 22.059], [6.442, 0.255, 17.934], [5.123, 0.549, 19.531], [10.343, 9.199, 23.534], [1.216, 2.198, 22.061], [2.654, 2.198, 23.59], [3.33, 3.927, 17.982], [10.21, 7.703, 14.188], [9.074, 2.104, 19.552], [6.311, 5.655, 19.919], [5.09, 9.194, 23.532], [9.052, 3.943, 23.162], [5.096, 2.194, 23.538], [5.098, 5.698, 23.538], [7.9, 9.195, 23.597], [2.33, 3.948, 21.775], [0.88, 0.57, 18.047], [10.034, 4.023, 19.405], [10.302, 3.944, 21.576], [0.129, 0.212, 16.189], [5.923, 3.512, 17.92], [6.789, 4.872, 15.91], [8.902, 0.607, 17.433], [0.981, 5.674, 19.891], [7.568, 9.373, 17.158], [2.904, 9.497, 17.078], [10.358, 7.366, 16.03], [0.221, 7.452, 12.413], [0.767, 7.176, 17.823], [7.994, 3.519, 14.876], [3.744, 1.13, 14.603], [8.446, 2.246, 13.482], [4.339, 2.582, 15.721], [2.095, 7.78, 12.96], [0.546, 5.705, 11.812], [0.044, 1.252, 14.604], [7.64, 4.815, 13.471], [8.517, 3.951, 18.0], [0.222, 4.46, 16.316], [8.855, 6.523, 16.651], [6.838, 7.823, 17.962], [3.214, 5.697, 16.18], [8.935, 5.911, 19.367], [2.265, 5.498, 14.99], [4.21, 9.754, 15.931]]}, "run_times": ["melt and quench of 2 cells with the learned potential PET-MAD, 64 runs (169 atoms): 2,091 to 5,476 s each on 4 vCPUs (AMD EPYC, Intel Xeon).", "r²SCAN relaxation, 128 runs (169 atoms): 141 to 1,250 s each on 16 vCPUs (AMD EPYC, Intel Xeon).", "HSE06 single point, 4 runs (169 atoms): 439 to 1,078 s each on 16 vCPUs (AMD EPYC, Intel Xeon)."]}